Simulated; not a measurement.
{"formula": "LuAgP2S6", "space_group": "P-31c", "property": "refractive index and optical absorption", "method": {"name": "r²SCAN+rVV10 by independent particles, moved to HSE06's gap, without excitons, local fields, phonons or spin–orbit coupling", "program": "dft", "known_error": "In our tests on 54 crystals with direct gaps over 1.2 eV, it missed the refractive index measured below the gap by 3% on average, while Abbe numbers were about a quarter too high, and absorption near the edge was often only half the measured."}, "notes": ["Local fields would lower the index and the absorption most for light polarised perpendicular to its layers. In our tests on four layered semiconductors, that index less the one within the layers was 0.2 to 0.6 too high, so a large birefringence may be half the real one, and a small one many times too small or of the wrong sign.", "The onsets share the error of HSE06's gap. In our tests on 80 compounds of Cu or Ag, HSE06 missed the measured gap by 0.35 eV on average, and was usually too narrow.", "Coordinates of k are in the reciprocal axes of the conventional cell.", "The remaining notes are on the crystal's structure and ground state.", "r²SCAN+rVV10 puts Cu's and Ag's filled d levels too high, so such a compound's gap is typically 0.6 to 1.1 eV too narrow, and can close."], "structure": {"cell": {"a": 6.246, "c": 12.963}, "sites": [["Ag", "2c", "1/3", "2/3", 0.25], ["Lu", "2a", 0, 0, 0.25], ["P", "4f", "1/3", "2/3", 0.664], ["S", "12i", 0.0294, 0.348, 0.6197]], "relaxed_in": "r²SCAN+rVV10", "starting_structure": "a guess, made by putting other elements into another crystal's structure, and relaxing or resizing it with learned potentials"}, "values": {"refractive_index_at_long_wavelengths": 2.43, "electronic_permittivity": 5.89, "refractive_index_at_589_nm": 2.55, "refractive_index_at_589_nm_by_polarisation": {"across c": 2.64, "along c": 2.36}, "birefringence_at_long_wavelengths": 0.231, "birefringence_at_589_nm": 0.272, "abbe_number": 15, "onset_of_direct_absorption_at_1_per_μm_eV": 3.37, "onset_above_band_gap_eV": 0.08, "onset_of_direct_absorption_at_10_per_μm_eV": 3.87, "direct_absorption_at_589_nm_per_μm": 0, "efficiency_of_an_ideal_solar_cell_0.5_μm_thick_by_direct_absorption_percent": 1.8}, "ground_state": {"method": "r²SCAN+rVV10", "program": "dft", "energy_above_hull_meV_per_atom": 0, "magnetic_order": "none"}, "notes_on_the_results": {"notes": ["Every transition is moved up by 0.74 eV, which makes the least direct gap 3.34 eV, as in HSE06. The band gap in HSE06 is 3.29 eV, and without phonons nothing is absorbed between the two.", "The transition across r²SCAN+rVV10's least direct gap, at a point near k = (0.29, 0.29, 0.06), is weak: its Kane energy 2|p|²/m is 0.02 eV, as a mean over polarisations (0.03 across c and 0.00 along c). The first transition at that point whose mean Kane energy is 1 eV or more lies 0.82 eV higher.", "The polarisations' onsets lie close together: their spread, from where one reaches 1 per μm to where all do, is 0.05 eV.", "Up to 10 eV, the mean ε₂, smoothed by 0.1 eV, has peaks of 8.0 at 5.4 eV, 8.2 at 6.4 eV, 7.1 at 8.1 eV and 7.0 at 9.5 eV."]}, "run_times": {"this_property": ["HSE06 single point with band energies (20 atoms, 32 k-points, bands at 3 k-points): 32 s on 16 vCPUs (AMD EPYC).", "r²SCAN+rVV10 single point with independent-particle optics (20 atoms, 48 k-points, 183 bands, k·p interpolation between the k-points): 70 s on 4 vCPUs (Intel Xeon).", "r²SCAN+rVV10 single point with independent-particle optics (20 atoms, 48 k-points, 1 k-point for the optics, 48 empty bands): 50 s on 4 vCPUs (Intel Xeon).", "Together these used 17 vCPU-minutes."]}}